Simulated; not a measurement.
{"formula": "Li3RuCl8", "space_group": "C222", "property": "magnetic ground state among collinear orders", "method": {"name": "r²SCAN", "program": "dft", "known_error": "On insulators without a U in our tests, it told rightly whether a magnet has a net moment or is an antiferromagnet in 124 of 135, missed measured ordered moments by 0.4 μB on average, and gave an order to 9 of 22 that really have none. Its competing phases and elements may have used any of our builds. Put on one zero, their energies agreed within 0.13 meV per atom in nine of ten, but about one magnetic run in fifty ended in another state."}, "notes": ["The moments are spins alone, and a site's is that within a sphere whose radius is about 0.4 of its atom's shortest bond. That holds only a third to three quarters of a 4d or 5d ion's spin.", "A label such as Cl2 counts that element's sites, in the structure's order."], "caution": "Some of these results are doubtful; see the notes after them.", "structure": {"cell": {"a": 7.389, "b": 9.924, "c": 7.392}, "sites": [["Li", "2a", 0, 0, 0], ["Li", "4k", 0.25, 0.25, 0.8112], ["Ru", "2d", 0, 0, 0.5], ["Cl", "4g", 0, 0.2412, 0], ["Cl", "4h", 0, 0.2306, 0.5], ["Cl", "8l", 0.2241, 0.0026, 0.7212]], "relaxed_in": "r²SCAN", "starting_structure": "a calculated one from the Alexandria database"}, "values": {"magnetic_order": "antiferromagnetic", "kind_of_order_is_decided_in_this_method": true, "net_moment_μB_per_formula_unit": 0.0, "site_moments_μB": {"Ru": [1.67, -1.67], "Cl2": [0.13, -0.13], "Cl3": [0.07, -0.07]}, "list_of_orders": [{"order": "the ground state's order (spins opposed in all of the Ru–Ru pairs at 6.19 Å and half at 7.39 Å)", "energy_meV_per_magnetic_atom": -14.1}, {"order": "spins opposed in all of the Ru–Ru pairs at 6.19 Å and none at 7.39 Å", "energy_meV_per_magnetic_atom": -11.3}, {"order": "spins opposed in half of the Ru–Ru pairs at 6.19 Å and all at 7.39 Å", "energy_meV_per_magnetic_atom": -9.0}, {"order": "spins opposed in half of the Ru–Ru pairs at 6.19 Å and half at 7.39 Å", "energy_meV_per_magnetic_atom": -6.8}, {"order": "parallel spins", "energy_meV_per_magnetic_atom": 0}]}, "ground_state": {"method": "r²SCAN", "program": "dft", "energy_above_hull_meV_per_atom": 48}, "notes_on_the_results": {"notes": ["By their coarse meshes of k-points, the list's energies can be several meV off.", "Spins are opposed in all of the Ru–Ru pairs at 6.19 Å and in half at 7.39 Å. With its spins parallel, the net moment is 3.00 μB per formula unit, which counts the spin outside the spheres too.", "This is the lowest state found from seven collinear starts. The list's distances and energies, per Ru, are from rougher runs with fewer k-points, on the structure relaxed from parallel spins. With the full k-points, and relaxed only where that promised a gain, this state lies 14.1 meV per Ru below parallel spins. Relaxing this order promised next to no gain, so its structure is the one to which the parallel start relaxed. The list leaves out further states, from −1.6 up.", "Without a U, the gap in r²SCAN of a compound with moments on an open d shell can be several times too narrow.", "The ground state leaves out spin–orbit coupling, which is strong on Ru, and can change or remove the moments, and with them the order and any gap."]}}